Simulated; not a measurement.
{"formula": "BaYAuSe3", "space_group": "P2_1/m", "property": "electric field gradients and quadrupole couplings", "method": {"name": "r²SCAN+rVV10", "program": "dft", "known_error": "These runs use's own PAW data, which differ from the ground state's."}, "notes": ["The gradients are for atoms at rest. Vzz is the tensor's principal value of largest size. A coupling is the size of eQVzz/h, for the isotope's tabulated quadrupole moment Q (Stone, IAEA, INDC(NDS)-0833, 2021). A site's number counts its element's sites in the structure's order.", "Spin–orbit coupling is left out, which can move the gradients at and beside Au. In our tests it moved some heavy elements' by next to nothing, and Bi's in Bi₂Se₃ by over half."], "caution": "Some of these results are doubtful; see the notes after them.", "values": {"sites": {"Ba": {"Vzz_1e21_V_per_m2": 3.66, "asymmetry": 0.15, "isotope": "137Ba", "quadrupole_coupling_size_MHz": 20.9, "highest_NQR_line_MHz": 10.5}, "Y": {"Vzz_1e21_V_per_m2": -2.35, "asymmetry": 0.91}, "Au": {"Vzz_1e21_V_per_m2": 11.3, "asymmetry": 0.12, "Vzz_axis": "at 69° to its shortest bond (to Se)", "isotope": "197Au", "quadrupole_coupling_size_MHz": 150, "highest_NQR_line_MHz": 75.2}, "Se1": {"Vzz_1e21_V_per_m2": 17.4, "asymmetry": 0.16}, "Se2": {"Vzz_1e21_V_per_m2": -2.81, "asymmetry": 0.36}, "Se3": {"Vzz_1e21_V_per_m2": -21.2, "asymmetry": 0.74}}}, "structure": {"cell": {"a": 8.549, "b": 4.199, "c": 9.481, "beta": 105.96}, "sites": [["Ba", "2e", 0.2069, 0.25, 0.2513], ["Y", "2e", 0.6803, 0.25, 0.1616], ["Au", "2e", 0.098, 0.25, 0.5895], ["Se", "2e", 0.0987, 0.25, 0.8684], ["Se", "2e", 0.5534, 0.25, 0.8479], ["Se", "2e", 0.7366, 0.25, 0.471]], "relaxed_in": "r²SCAN+rVV10", "starting_structure": "a calculated one from the Alexandria database"}, "ground_state": {"method": "r²SCAN+rVV10", "program": "dft", "energy_above_hull_meV_per_atom": 32, "magnetic_order": "none"}, "notes_on_the_results": {"notes": ["By Löwdin's projections in the DFT code, Au's d orbitals hold 9.75 electrons, and dxy + dx²−y² − (dxz + dyz)/2 − dz² is −0.02, with z along the axis of Vzz. These counts move charge from anions to cations, so they compare only between sites with like neighbours, and to about 0.03 electron. A positive imbalance makes Vzz more positive, but uneven p orbitals, which aren't counted, often outweigh it.", "The gradient at Au is less sure than the known error says. Those of linear gold(I) were 11 to 38% too small, and those of square-planar gold(III) up to 1.9 mm/s off, most of all where the measured one is near zero.", "Where the asymmetry is near 1, Vzz's sign and axis say little.", "The remaining notes are on the crystal's structure and ground state.", "Another structure of this formula, one built by analogy with a form of BaGdAuSe₃, in space group Cmcm, lies 16 meV per atom below the crystal.", "At its size, the gap in r²SCAN+rVV10 is typically 20 to 40% too narrow, by our tests, and can be under half the real one."]}, "run_times": {"this_property": ["r²SCAN+rVV10 single point with electric field gradients (12 atoms, 120 k-points): 71 s on 4 vCPUs (Intel Xeon).", "r²SCAN+rVV10 single point (12 atoms, 120 k-points): 14 s on 16 vCPUs (AMD EPYC).", "Together these used 8.5 vCPU-minutes."]}}